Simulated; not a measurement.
{"formula": "Cu3PdO6", "space_group": "P2/m", "property": "magnetic moments under pressure", "method": {"name": "r²SCAN, from cells of slightly less and more volume with the shape and atoms relaxed, at 0 K", "program": "dft", "known_error": "In our tests of r²SCAN on three strongly magnetic metals, the net moment's fall with pressure was within 12% of the measured one in two of them, but three times too small in YFe₂, and in 29 crystals whose d ln m/d ln V was 1 or more, another meta-GGA found no magnetic order in half, and typically differed by a factor of two in the rest."}, "notes": ["The remaining notes are on the crystal's structure and ground state.", "r²SCAN binds monovalent Cu in oxides too weakly against divalent Cu and the metal, by about 0.1 eV for each Cu atom in our test against measurement. So it makes Cu₂O unstable against CuO and Cu, though the real one is stable.", "Without a U, r²SCAN can turn an insulating oxide or halide with moments into a metal.", "r²SCAN can give a metal moments that are too large, or that the real one lacks, and can choose the wrong order."], "caution": "Some of these results are doubtful; see the notes after them.", "structure": {"cell": {"a": 5.831, "b": 3.021, "c": 6.056, "beta": 109.15}, "sites": [["Cu", "1a", 0, 0, 0], ["Cu", "1e", 0.5, 0.5, 0], ["Cu", "1f", 0, 0.5, 0.5], ["Pd", "1g", 0.5, 0, 0.5], ["O", "2m", 0.1262, 0, 0.3334], ["O", "2m", 0.2887, 0, 0.965], ["O", "2n", 0.402, 0.5, 0.662]], "relaxed_in": "r²SCAN", "starting_structure": "a calculated one from the Alexandria database"}, "values": {"log_moment_slope_with_log_volume": 0.62, "hydrostatic_bulk_modulus_GPa": 194}, "ground_state": {"method": "r²SCAN", "program": "dft", "energy_above_hull_meV_per_atom": 53, "magnetic_order": "ferromagnetic", "kind_of_order_is_decided_in_this_method": false}, "notes_on_the_results": {"notes": ["With 2% less and more volume (steps of 0.02 in ln V), and the shape and atoms relaxed, in the same magnetic order, the pressure changes by +4.07 and −3.70 GPa, which is a bulk modulus of 194 GPa. Each 1% of volume changes a by 0.22%, b by 0.38% and c by 0.36%, and the angles too.", "The integral of the spin density's size, which is 0.27 μB per atom, changes by −1.24% when squeezed and by +1.24% when stretched, so d ln m/d ln V is 0.62. The net moment changes by −0.015 and +0.012 μB per formula unit.", "In this method a strain lowers the structure's energy, so it is mechanically unstable, and these results are for it with its symmetry kept.", "The remaining notes are on the crystal's structure and ground state.", "The crystal's relaxation moved far from the starting structure.", "The crystal's relaxation began in space group Cmmm with 10 atoms in the primitive cell, and didn't keep that symmetry.", "The magnetic order is undecided, since an order that lay near or below parallel spins in rougher runs has no final run on this structure."]}, "run_times": {"this_property": ["r²SCAN relaxation in a fixed cell, 7 runs (10 atoms, 882 k-points, spin-polarised): from 35 s (2 steps) to 82 s (3 steps) on 16 vCPUs (Intel Xeon), summing to 6.1 min."]}}